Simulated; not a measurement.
{"formula": "SbP2O6F2", "space_group": "P-3", "property": "relaxed structure and formation energy", "method": {"name": "r²SCAN+rVV10", "program": "dft", "known_error": "On layered crystals in our tests, it missed measured formation enthalpies by 0.08 eV per atom and volumes by 1.9% on average. Its competing phases and elements may have used any of our builds. Put on one zero, their energies agreed within 0.13 meV per atom in nine of ten, but about one magnetic run in fifty ended in another state."}, "notes": ["The values with spin–orbit coupling rest on a further run, with no atom moved and the spins started along c. All the others leave it out.", "The hull is built from a list of measured and predicted phases of these elements, in the same method. Most of those were relaxed by a learned potential and then loosely by DFT, which in a few left the potential's cell as it was.", "Our list of phases has no other structure of this formula, so none was compared.", "Its gap is called direct or indirect in the zone of the magnetic cell, which is twice as large as the crystal's primitive cell and folds its bands.", "r²SCAN+rVV10 can choose the wrong magnetic order, or give one to a crystal that really has none."], "caution": "Some of these results are doubtful; see the notes after them.", "structure": {"cell": {"a": 5.049, "c": 6.805}, "sites": [["Sb", "1a", 0, 0, 0], ["P", "2d", "1/3", "2/3", 0.2423], ["O", "6g", 0.0575, 0.3637, 0.1823], ["F", "2d", "1/3", "2/3", 0.4689]], "relaxed_in": "r²SCAN+rVV10", "before_relaxation": {"source": "a calculated one from the Alexandria database", "space_group": "P-3", "cell": {"a": 5.179, "c": 7.287}, "sites": [["Sb", "1a", 0, 0, 0], ["P", "2d", "1/3", "2/3", 0.2266], ["O", "6g", 0.068, 0.3639, 0.1712], ["F", "2d", "1/3", "2/3", 0.4412]]}}, "values": {"formation_energy_eV_per_atom": -2.194, "energy_above_hull_meV_per_atom": 51, "cohesive_energy_eV_per_atom": 4.81, "band_gap_eV": 0.59, "gap_is_direct": false, "least_direct_gap_eV": 0.7, "density_g_per_cm3": 3.51, "volume_Å3_per_atom": 13.66, "magnetic_order": "antiferromagnetic", "kind_of_order_is_decided_in_this_method": true, "net_moment_μB_per_formula_unit": 0.0, "formation_energy_with_spin_orbit_eV_per_atom": -2.19, "band_gap_with_spin_orbit_eV": 0.59, "dimensions_of_bonding": 2, "is_polar": false, "nearest_neighbours_Å": {"P–O": 1.52, "P–F": 1.54, "Sb–O": 2.11}, "neighbours": {"Sb": "6 O at 2.11 Å [SbO₆ octahedron]", "P": "3 O at 1.52 Å and 1 F at 1.54 Å", "O": "1 P at 1.52 Å and 1 Sb at 2.11 Å (P–O–Sb 134°)", "F": "1 P at 1.54 Å"}, "lowest_mixture_of_other_formulas": [{"formula": "SbP2O7", "space_group": "Pna2_1", "share_of_atoms": 0.545, "formation_energy_eV_per_atom": -2.097, "structure_is_from": "the Materials Project"}, {"formula": "POF3", "space_group": "P-3m1", "share_of_atoms": 0.182, "formation_energy_eV_per_atom": -2.673, "structure_is_from": "Alexandria"}, {"formula": "SbPO2F4", "space_group": "P2_1", "share_of_atoms": 0.145, "formation_energy_eV_per_atom": -2.489, "structure_is_from": "our own calculations"}, {"formula": "SbO(PO4)", "space_group": "C2/c", "share_of_atoms": 0.127, "formation_energy_eV_per_atom": -1.989, "structure_is_from": "the Materials Project"}], "energy_above_that_mixture_meV_per_atom": 51}, "notes_on_the_results": {"notes": ["DFT reaches this structure both by itself and after a learned potential has taken the relaxation's first steps. No distortion of lower symmetry was looked for, except any that an order of spins or orbitals brings, so the crystal may be unstable against one.", "Through its 6 O, Sb shares corners with 6 P. Through its 3 O and 1 F, P shares corners with 3 Sb.", "The strongest bonds, judged by their lengths, form layers, and the shortest contact between those is F–F at 2.95 Å.", "The formation energy is relative to rhombohedral Sb, black P (measured enthalpies usually start from red P or else from white P, which lies higher), O₂ molecules and F₂ molecules.", "Where a spin is spread over several atoms, as here, the gap in r²SCAN+rVV10 was typically about half of HSE06's in our tests.", "By the formula's charges, its Sb has a partly filled s shell, so in the real crystal those ions may split into two valences, and have no moments. In our tests the lowest forms of BaBiO₃, SrBiO₃ and BiO₂ had two Bi sites and no moments."]}, "run_times": {"relaxation_and_ground_state": ["The learned potential PET-MAD, first guess at the structure, which DFT may not use (11 atoms): 11 s on 4 vCPUs (AMD EPYC).", "r²SCAN+rVV10 single point, 7 runs (11 atoms): from 6 s (81 k-points, light settings) to 10 s (144 k-points, spin-polarised, light settings) on 4 vCPUs (AMD EPYC), summing to 58 s.", "r²SCAN+rVV10 single point, 4 runs (spin-polarised, light settings): from 6 s (22 atoms, 50 k-points) to 15 s (44 atoms, 36 k-points) on 16 vCPUs (AMD EPYC), summing to 41 s.", "r²SCAN+rVV10 relaxation, 5 runs (spin-polarised): from 6 s (11 atoms, 72 k-points, 2 steps) to 12 s (11 atoms, 150 k-points, 8 steps) on 16 vCPUs (AMD EPYC), summing to 49 s.", "r²SCAN+rVV10 single point with band energies, 3 runs (22 atoms, spin-polarised): from 8 s (50 k-points, bands at 10 k-points) to 19 s (144 k-points, bands at 79 k-points) on 16 vCPUs (AMD EPYC), summing to 41 s.", "r²SCAN+rVV10+SOC single point with band energies (22 atoms, 50 k-points, bands at 10 k-points): 24 s on 16 vCPUs (AMD EPYC).", "Together these used 46 vCPU-minutes."]}}